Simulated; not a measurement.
{"formula": "SnS2", "space_group": "P-3m1", "property": "the elastic constants, and the bulk, shear and Young's moduli", "method": {"name": "small strains, starting from the crystal as relaxed in optB88-vdW", "program": "VASP 6.6.1", "run_in": "optB88-vdW", "as_run": ["VASP strained the relaxed crystal, in optB88-vdW."], "by_quantity": ["bulk modulus: optB88-vdW, Hill's mean"], "in_general": "The cell is strained slightly along each independent direction, its atoms are relaxed, and the elastic constants are read from the stresses, in the ground state's own method and magnetic order. The moduli are Hill's means for a dense polycrystal at 0 K. They say how a perfect crystal gives at first, and nothing of when it yields or breaks. Our DFT code, VASP or ABINIT gives the forces and stresses, and our own scripts fit the constants to them. Outside our DFT code they also relax the atoms, and they correct VASP's stress for its cutoff."}, "notes": ["VASP strained the relaxed crystal, in optB88-vdW."], "caution": "Some of these results are doubtful; see the notes after them.", "values": {"bulk_modulus_in_GPa": 34, "shear_modulus_in_GPa": 21, "Young's_modulus_in_GPa": 52}, "structure": {"cell": {"a": 3.71, "c": 5.908}, "sites": [["Sn", "1a", 0, 0, 0], ["S", "2d", "1/3", "2/3", 0.2512]], "relaxed_in": "optB88-vdW", "starting_structure": "a measured one from the Crystallography Open Database"}, "notes_on_the_results": {"notes": ["Elastic constants in GPa (atoms relaxed under strains of about 1%, x along a and y in the plane of a and b): C₁₁ = 119, C₁₂ = 32.3, C₁₃ = 13.7, C₃₃ = 28.5, C₄₄ = 9.5, C₁₄ = −0.9.", "A polycrystal, by Hill's mean: bulk modulus 34.2 GPa, shear modulus 20.9 GPa, Young's modulus 52.0 GPa, Poisson's ratio 0.25. The crystal is so anisotropic that the mean is only a rough guide, since Reuss's and Voigt's bounds put the bulk modulus between 25.6 and 42.8 GPa and the shear modulus between 15.5 and 26.2 GPa."]}, "run_times": {"this_calculation": ["The learned potential PET-OMat, finite-difference Hessian to precondition DFT's relaxation, 5 runs (3 atoms): 6 to 10 s each on 4 vCPUs (AMD EPYC), summing to 45 s.", "VASP, optB88-vdW relaxation in a fixed cell for the elastic constants, 5 runs (3 atoms, 288 k-points): from 19 s (1 step) to 89 s (3 steps) on 16 vCPUs, summing to 5.7 min.", "Together these used 93 vCPU-minutes."]}}